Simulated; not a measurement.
{"subject": "Segregation of Ti to the coincidence interface of Mo(110) with TiN(001)", "series": ["Guests at the coincidence interface of Mo(110) with TiN(001), in which the guest changes", "Ti at the interfaces of Mo (bcc), in which the other material or the faces that meet changes"], "method": "Plane-wave PAW r²SCAN, at a cutoff of 510 eV, with no spin–orbit coupling, zero-point energy or entropy. The periodic cell has 150 sites and one guest for every 0.84 nm² of the interface, 8.2 Å from its images. Its size is fixed, and its second interface, whose atoms are held, is 13.4 Å away across the Mo. The learned potential PET-MAD proposed forms at the interface from 26 starts. r²SCAN relaxed 7 of those forms, mostly the likeliest to be lowest. The perfect crystal, in a cell of 128 sites, was searched likewise. The starts had the guest both on sites and in holes, and an atom that it replaces goes to the perfect crystal. A guest beside a vacancy wasn't tried, and a large one may lie lower there. Nor was it tried on the sites of the TiN or inside that, where it may lie lower. Relaxations ran to 0.015 eV/Å, looser than the program's default, on 5 k-points with a Gaussian smearing of 0.25 eV. Each energy is a single point on 30 k-points, at a smearing of 0.15 eV, with a search for lower electronic states, extrapolated to no smearing. In those the program solves a few k-points and interpolates to the rest, which isn't its default, and the search's trials take a coarser mesh. The other cells' meshes are about as dense. The other methods are such single points on r²SCAN's lowest structures, scaled to their own volume of Mo: PBEsol (480 eV, lengths × 0.9932) and RPBE (480 eV, lengths × 1.008). Neighbours are an element's atoms up to 1.25 times as far as its nearest. A segregation energy is a form's energy less that of the guest's lowest form in the perfect crystal, so a negative one means that the interface binds it. Whether the guest would dissolve or precipitate isn't tested.", "known_errors": "In our tests on 6 cases at interfaces, twice the area moved the lowest segregation energy by 0.04 eV on average (8% of the mean size, and at most 0.11 eV), and the change in the work of separation by 0.07 eV on average (8% of the mean size, and at most 0.18 eV). Harder searches on other potentials found a form over 0.05 eV lower, in the bulk or at the interface, in none of 20 random cases, and on the faces in 4 of 20. None of those tests had a compound wire or SiO2. ", "lab_check": "Too few measurements could be compared to pass or fail our segregation energies at interfaces. Against the only one, a loosely measured enthalpy at Al's interface with Al₂O₃, r²SCAN bound the guest too weakly, by 57% of the measured size.", "clean_interface": {"method": "r²SCAN", "surface_cells_of_wire_and_partner": [12, 10], "angle_between_their_shortest_lattice_vectors_deg": 26.2, "wire_strain_percent": 0, "partner_principal_strains_percent": [-1.9, -4.1], "wire_thickness_A": 13.4, "partner_thickness_A": 8.8, "wire_atoms_in_a_full_layer": 12, "wire_atoms_added_at_the_interface": -2, "wires_outer_layers": [{"atoms": 10, "spacing_from_the_partners_first_layer_A": 2.15}], "pairs_across_the_interface": {"Mo-N": {"shortest_A": 2.19, "within_2.7_A": {"pairs_per_nm2": 11.9, "mean_A": 2.21}}, "Mo-Ti": {"shortest_A": 2.7, "within_3.77_A": {"pairs_per_nm2": 47.5, "mean_A": 2.96}}}, "parted_face": "The faces keep the interface's own arrangement or number of atoms, so they aren't both perfect.", "work_of_adhesion_against_a_perfect_face_J_m2": 2.2, "work_of_parting_one_layer_within_the_wire_J_m2": 5.0, "found_by": "learned potentials' searches over translations and the number of the wire's atoms, with the lowest forms relaxed in r²SCAN. The orientation and termination were chosen, and the interface was kept sharp."}, "in_the_perfect_crystal": [{"form": "in place of Mo", "r²SCAN": {"site_without_the_guest": {"neighbours": "14 Mo at a mean 2.91 Å", "Voronoi_volume_A3": 15.6}, "guest_to_neighbours_A": {"Mo": [2.74, 2.74, 2.74, 2.74, 2.74, 2.74, 2.74, 2.74, 3.14, 3.14, 3.14, 3.14, 3.14, 3.14]}, "guest_Voronoi_volume_A3": 15.8, "largest_move_of_the_host_A": 0.01, "guest_Bader_charge_e": 1.21, "guest_Hirshfeld_moment_muB": 0.0}, "PBEsol": {"guest_Hirshfeld_moment_muB": 0.0}, "RPBE": {"guest_Hirshfeld_moment_muB": 0.0}}], "at_the_interface": [{"form": "in place of Mo, 1.1 Å from the plane", "such_places_per_nm2": 2.37, "r²SCAN": {"site_without_the_guest": {"neighbours": "1 N at a mean 2.23 Å, 7 Mo at a mean 2.92 Å and 4 Ti at a mean 2.98 Å", "Voronoi_volume_A3": 16.9}, "guest_to_neighbours_A": {"N": [2.17], "Mo": [2.58, 2.9, 2.96, 2.99, 3.0, 3.06, 3.08], "Ti": [2.83, 2.85, 3.14, 3.19]}, "guest_Voronoi_volume_A3": 17.1, "largest_move_of_the_host_A": 0.05, "guest_Bader_charge_e": 1.2, "guest_Hirshfeld_moment_muB": 0.0, "segregation_energy_eV": -0.09}, "PBEsol": {"guest_Hirshfeld_moment_muB": 0.0}, "RPBE": {"guest_Hirshfeld_moment_muB": 0.0}}, {"form": "in place of Mo, 1.0 Å from the plane", "such_places_per_nm2": 2.37, "r²SCAN": {"site_without_the_guest": {"neighbours": "1 N at a mean 2.22 Å, 7 Mo at a mean 2.87 Å and 4 Ti at a mean 2.95 Å", "Voronoi_volume_A3": 16.0}, "guest_to_neighbours_A": {"N": [2.17], "Mo": [2.55, 2.8, 2.85, 2.88, 2.92, 3.03, 3.17], "Ti": [2.75, 2.83, 3.11, 3.15]}, "guest_Voronoi_volume_A3": 16.1, "largest_move_of_the_host_A": 0.05, "guest_Bader_charge_e": 1.17, "guest_Hirshfeld_moment_muB": 0.0, "segregation_energy_eV": -0.09}}, {"form": "in place of Mo, 1.1 Å from the plane (the roomiest site)", "such_places_per_nm2": 2.37, "r²SCAN": {"site_without_the_guest": {"Voronoi_volume_A3": 17.2}, "guest_to_neighbours_A": {"N": [2.15], "Mo": [2.65, 2.84, 2.87, 2.9, 2.96, 3.08], "Ti": [2.8, 2.96, 3.05, 3.13]}, "guest_Voronoi_volume_A3": 17.4, "largest_move_of_the_host_A": 0.06, "guest_Bader_charge_e": 1.17, "guest_Hirshfeld_moment_muB": 0.0, "segregation_energy_eV": 0.0}}, {"form": "in place of Mo, 1.1 Å from the plane", "such_places_per_nm2": 2.37, "r²SCAN": {"site_without_the_guest": {"neighbours": "1 N at a mean 2.19 Å, 7 Mo at a mean 2.89 Å and 4 Ti at a mean 2.94 Å", "Voronoi_volume_A3": 16.6}, "guest_to_neighbours_A": {"N": [2.14], "Mo": [2.68, 2.82, 2.84, 2.87, 2.94, 2.99, 3.3], "Ti": [2.76, 2.94, 3.01, 3.14]}, "guest_Voronoi_volume_A3": 17.1, "largest_move_of_the_host_A": 0.07, "guest_Bader_charge_e": 1.15, "guest_Hirshfeld_moment_muB": 0.0, "segregation_energy_eV": 0.03}}, {"form": "in place of Mo, 1.0 Å from the plane", "such_places_per_nm2": 2.37, "r²SCAN": {"site_without_the_guest": {"neighbours": "1 N at a mean 2.20 Å, 6 Mo at a mean 2.77 Å and 4 Ti at a mean 2.95 Å", "Voronoi_volume_A3": 15.9}, "guest_to_neighbours_A": {"N": [2.14], "Mo": [2.6, 2.74, 2.76, 2.85, 2.86, 3.0], "Ti": [2.78, 2.84, 3.04, 3.12]}, "guest_Voronoi_volume_A3": 16.1, "largest_move_of_the_host_A": 0.11, "guest_Bader_charge_e": 1.15, "guest_Hirshfeld_moment_muB": 0.0, "segregation_energy_eV": 0.03}}, {"form": "in place of Mo, 3.2 Å from the plane", "such_places_per_nm2": 2.37, "r²SCAN": {"site_without_the_guest": {"neighbours": "12 Mo at a mean 2.88 Å", "Voronoi_volume_A3": 16.6}, "guest_to_neighbours_A": {"Mo": [2.64, 2.73, 2.75, 2.77, 2.78, 2.81, 2.81, 2.87, 3.15, 3.2, 3.21, 3.26]}, "guest_Voronoi_volume_A3": 17.3, "largest_move_of_the_host_A": 0.16, "guest_Bader_charge_e": 1.2, "guest_Hirshfeld_moment_muB": 0.0, "segregation_energy_eV": 0.2}}, {"form": "in place of Mo, 3.3 Å from the plane (the tightest site)", "such_places_per_nm2": 2.37, "r²SCAN": {"site_without_the_guest": {"neighbours": "12 Mo at a mean 2.86 Å", "Voronoi_volume_A3": 15.7}, "guest_to_neighbours_A": {"Mo": [2.55, 2.66, 2.71, 2.74, 2.75, 2.77, 2.78, 2.87, 3.12, 3.12, 3.13, 3.14]}, "guest_Voronoi_volume_A3": 15.9, "largest_move_of_the_host_A": 0.03, "guest_Bader_charge_e": 1.12, "guest_Hirshfeld_moment_muB": 0.0, "segregation_energy_eV": 0.39}}], "lowest_form": {"segregation_energy_eV": {"r²SCAN": -0.09, "PBEsol": -0.1, "RPBE": -0.12}, "agreement": "The methods agree on the sign. In r²SCAN, PBEsol and RPBE the interface binds the guest. They span 0.03 eV, or 25% of the largest."}, "cohesion": {"method": "The cell is parted between its two materials by 13 Å of vacuum, with a dipole correction, and relaxed. The change in the work of separation is the guest's energy on the faces less that in its lowest form at the interface (Rice and Wang's measure), so a positive one strengthens it and a negative one embrittles it. This is ideal brittle parting, with no plasticity, and it matters only as far as the guest gathers there. r²SCAN relaxed 7 of the potential's forms on the faces. Some places that would also draw an added Mo atom out of the perfect crystal aren't counted for an added guest. The two materials stay joined at the cell's second interface.", "lab_check": "This sort missed its lab check, of the sign of a guest's effect on adhesion. With the guest in the lowest form that counted on either face, r²SCAN (in some cases r²SCAN+rVV10) had the right sign in 12 of 13 cases where it lowers a measured adhesion, and in 6 of 11 where it raises one (3 of 11 before we found values on oxides' faces unsound, and stopped counting them). With the guest kept on the wire's face those were 9 of 13 and 9 of 11. Most of the measurements are loose, and a bare face can be far more reactive than a real one.", "doubts": ["Some of these results are doubtful; see the notes after them."], "with_the_guest_on_the_face_of_the_wire": {"form": "in place of Mo, 0.1 Å beneath the outermost plane of the face of Mo", "r²SCAN": {"site_without_the_guest": {"neighbours": "9 Mo at a mean 2.85 Å"}, "guest_to_neighbours_A": {"Mo": [2.68, 2.71, 2.72, 2.76, 2.77, 3.04, 3.08, 3.17, 3.19]}, "largest_move_of_the_host_A": 0.12, "guest_Bader_charge_e": 1.07, "guest_Hirshfeld_moment_muB": 0.0, "change_in_work_function_eV": -0.06, "segregation_energy_eV": -0.21}, "PBEsol": {"guest_Hirshfeld_moment_muB": 0.0}, "RPBE": {"guest_Hirshfeld_moment_muB": 0.0}, "change_in_work_of_separation_eV_per_guest": {"r²SCAN": -0.12, "PBEsol": -0.11, "RPBE": -0.06}, "at_this_coverage": {"r²SCAN": {"J_m2": -0.02, "percent_of_the_clean_work": -0.8}}, "agreement": "The methods agree on the sign. In r²SCAN, PBEsol and RPBE it lowers the work of separation of the interface. They span 0.06 eV, or 50% of the largest."}, "with_the_guest_on_the_face_of_the_other_material": {"form": "added, 1.7 Å beyond the outermost plane of the face of TiN", "r²SCAN": {"guest_to_neighbours_A": {"N": [2.01, 2.02], "Ti": [2.45, 2.45]}, "largest_move_of_the_host_A": 0.22, "guest_Bader_charge_e": 0.72, "guest_Hirshfeld_moment_muB": 0.48, "change_in_work_function_eV": -0.04, "segregation_energy_eV": 3.56}, "PBEsol": {"guest_Hirshfeld_moment_muB": 0.0}, "RPBE": {"guest_Hirshfeld_moment_muB": 0.0}, "change_in_work_of_separation_eV_per_guest": {"r²SCAN": 3.65, "PBEsol": 3.62, "RPBE": 3.54}, "at_this_coverage": {"r²SCAN": {"J_m2": 0.69, "percent_of_the_clean_work": 23.4}}, "agreement": "The methods agree on the sign. In r²SCAN, PBEsol and RPBE it raises the work of this parting, which isn't the easiest. They span 0.11 eV, or 3% of the largest."}, "notes_on_the_results": {"doubts": ["So its faces are metastable, and the value of a guest that disturbs them is unsure by up to about 1.6 eV."]}}, "structure": {"about": "The lowest form at the interface, relaxed in r²SCAN, in Å, from the guest outwards. The interface is normal to z.", "cell": [[8.186, 0.0, 0.0], [1.819, 10.29, 0.0], [0.0, 0.0, 22.202]], "atoms": "Ti 0.00 0.00 0.00; N 0.20 0.30 2.14; Mo 0.62 1.13 -2.23; Ti 0.24 -1.73 2.23; Ti -1.84 0.30 2.15; Mo -1.19 -1.44 -2.21; Mo -2.03 -2.15 0.07; Mo -1.63 2.51 -0.05; Mo 1.95 2.28 -0.04; Mo 1.45 -1.49 -2.25; Mo 2.60 -1.66 0.07; Ti 2.26 0.33 2.15; Ti 0.16 2.38 2.11; Mo -2.14 1.10 -2.21; N -1.80 -1.76 2.25; Mo 0.55 -3.39 0.08; Mo -3.56 0.34 0.02; N 2.31 -1.71 2.24; N -1.87 2.39 2.16; N 2.20 2.38 2.16; Mo 3.30 1.05 -2.14; Mo -0.30 3.66 -2.20; Ti 0.20 0.33 4.27; N 0.31 -3.77 2.25; Mo -0.31 -0.19 -4.44; N -3.87 0.34 2.19; Mo -0.31 -4.07 -2.20; N 0.25 -1.73 4.35; N -1.84 0.33 4.31; Ti -1.74 -3.80 2.19; Mo -3.94 -1.50 -2.18; Ti -3.83 -1.75 2.21; Mo 0.35 4.80 -0.01; N 2.25 0.33 4.28; N 0.16 2.38 4.28; Mo 2.46 3.69 -2.21; N 0.13 4.45 2.18; Ti 2.34 -3.78 2.20; Ti -1.80 -1.74 4.35; Mo 2.44 -0.19 -4.43; Mo -1.22 2.39 -4.42; Mo 2.44 -4.02 -2.18; Ti 2.31 -1.72 4.33; Mo 1.52 2.38 -4.40; Ti -1.88 2.39 4.27; Mo -3.00 3.73 -2.16; Mo 0.62 -2.76 -4.43; Ti -1.93 4.44 2.13; Ti 4.26 2.38 2.05; Mo -3.04 -0.19 -4.40; Ti 2.20 2.38 4.26; Ti 2.16 4.46 2.12; Mo -2.96 -4.04 -2.23; Mo -2.12 -2.76 -4.42; Mo -4.11 -3.88 0.06; Ti 0.31 -3.79 4.35; Ti -3.88 0.34 4.28; N -3.80 -3.81 2.24; Mo 3.90 4.41 0.03; N -1.75 -3.79 4.35; N -3.84 -1.73 4.35; Ti 0.12 4.44 4.29; Mo 3.34 -2.76 -4.41; N 2.34 -3.79 4.35; N -1.93 4.44 4.27; N 4.25 2.38 4.24; N 4.19 4.43 2.20; N 0.20 0.33 6.48; N 2.16 4.44 4.31; Mo 4.25 2.39 -4.43; Mo 0.62 4.95 -4.43; Ti 0.24 -1.72 6.50; Mo 0.62 1.10 -6.63; Ti -1.83 0.33 6.50; Ti 2.24 0.34 6.45; Ti 0.16 2.38 6.48; Mo -1.21 -1.47 -6.64; Ti -3.80 -3.81 4.34; Mo 1.53 -1.47 -6.65; N -1.79 -1.73 6.52; Mo -2.12 4.96 -4.43; Mo -2.13 1.10 -6.65; N 2.29 -1.73 6.49; N -1.88 2.38 6.43; N 2.20 2.38 6.44; Mo 3.34 4.96 -4.41; Ti 4.20 4.43 4.29; Mo 3.34 1.10 -6.64; N -3.89 0.33 6.44; N 0.29 -3.79 6.52; Mo -0.31 3.67 -6.63; Ti -1.74 -3.80 6.50; Ti -3.84 -1.73 6.52; Mo -0.30 -4.05 -6.64; N 0.12 4.44 6.48; Mo -3.94 -1.47 -6.65; Ti 2.34 -3.80 6.52; Mo 2.45 3.67 -6.65; Ti -1.92 4.43 6.45; Ti 4.25 2.38 6.43; Mo 2.44 -4.04 -6.65; Ti 2.15 4.43 6.50; Mo -3.03 3.67 -6.65; Mo -3.04 -4.05 -6.65; N -3.79 -3.79 6.49; Ti 0.17 0.28 8.72; N 2.25 0.33 8.51; Mo -0.30 -0.16 -8.83; N -1.86 0.38 8.67; N 0.25 -1.73 8.71; N 4.21 4.44 6.44; N 0.16 2.38 8.63; Ti -1.84 -1.76 8.68; Ti 2.32 -1.71 8.62; Ti -1.86 2.44 8.62; Ti 2.17 2.32 8.62; Mo -1.22 2.34 -8.85; Mo 2.46 -0.19 -8.91; Mo 1.53 2.42 -8.85; Mo 0.64 -2.77 -8.85; Mo -3.03 -0.22 -8.89; Ti -3.88 0.38 8.58; Ti 0.34 -3.76 8.68; Mo -2.15 -2.75 -8.85; N -1.76 -3.80 8.71; N -3.85 -1.70 8.70; N 4.25 2.38 8.45; N 2.35 -3.82 8.70; N -1.94 4.44 8.51; Ti 0.15 4.49 8.72; Mo 3.34 -2.76 -8.91; N 2.18 4.39 8.67; Mo 0.62 4.93 -8.83; Ti -3.82 -3.81 8.62; Mo 4.25 2.38 -8.94; Mo -2.14 4.96 -8.91; Ti 4.20 4.39 8.58; Mo 3.34 4.98 -8.89; Mo 0.66 1.17 -10.98; Mo -1.14 -1.46 -10.93; Mo 1.45 -1.47 -11.01; Mo -2.14 0.98 11.01; Mo -0.35 3.60 -10.98; Mo 3.32 1.10 -11.03; Mo -0.36 -4.06 -10.93; Mo -3.93 -1.54 10.90; Mo 2.43 -3.99 10.90; Mo 2.46 3.78 11.01; Mo -3.00 3.66 -11.03; Mo -2.95 -4.06 -11.01"}, "run_times": ["relaxations with the learned potential PET-MAD, which propose the guest's sites, 3 runs (128 to 150 atoms): 99 to 161 s each on 16 vCPUs (AMD EPYC, Intel Xeon).", "r²SCAN relaxation, 13 runs (128 to 150 atoms): 151 to 1,280 s each on 8 vCPUs (AMD EPYC, Intel Xeon).", "r²SCAN single point, with a search for lower electronic states, in the DFT code, 2 runs (128 to 150 atoms): 35 to 75 s each on one H200.", "r²SCAN single point, with a search for lower electronic states, in the DFT code, 9 runs (128 to 150 atoms): 604 to 2,047 s each on 16 vCPUs (AMD EPYC, Intel Xeon).", "PBEsol stresses of the perfect crystal, for its lattice, in the DFT code (1 atoms): 5 s on 16 vCPUs (AMD EPYC).", "PBEsol single point, with a search for lower electronic states, in the DFT code, 3 runs (128 to 150 atoms): 24 to 35 s each on one H200.", "PBEsol single point, with a search for lower electronic states, in the DFT code, 2 runs (128 to 150 atoms): 269 to 445 s each on 16 vCPUs (AMD EPYC, Intel Xeon).", "RPBE stresses of the perfect crystal, for its lattice, in the DFT code (1 atoms): 4 s on 16 vCPUs (AMD EPYC).", "RPBE single point, with a search for lower electronic states, in the DFT code, 3 runs (128 to 150 atoms): 24 to 41 s each on one H200.", "RPBE single point, with a search for lower electronic states, in the DFT code, 2 runs (128 to 150 atoms): 164 to 522 s each on 16 vCPUs (AMD EPYC, Intel Xeon).", "r²SCAN relaxation (150 atoms): 21 s on one H200.", "r²SCAN relaxation, 4 runs (150 to 151 atoms): 354 to 807 s each on 16 vCPUs (AMD EPYC, Intel Xeon).", "r²SCAN relaxation, 6 runs (150 to 151 atoms): 18 to 41 s each on one H100.", "r²SCAN single point, with a search for lower electronic states, in the DFT code, 4 runs (150 to 151 atoms): 72 to 169 s each on one H100.", "PBEsol single point, with a search for lower electronic states, in the DFT code, 2 runs (150 to 151 atoms): 34 to 39 s each on one H100.", "RPBE single point, with a search for lower electronic states, in the DFT code, 2 runs (150 to 151 atoms): 45 to 46 s each on one H100."]}